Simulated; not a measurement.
{"formula": "RaYCuSe3", "space_group": "Cmcm", "property": "spin–orbit splittings at the band edges", "method": {"name": "r²SCAN with spin–orbit coupling", "program": "dft", "known_error": "In our tests on 11 semiconductors with no atom heavier than tellurium, r²SCAN's split-off energies were typically 5% under the measured ones (in Carrier and Wei, arXiv:cond-mat/0403409), while its gaps are usually too narrow, and its spin splittings have had only one test against measurement (Sakano et al., arXiv:1205.3005)."}, "notes": ["The bands, and so the gap, were made self-consistent with spin–orbit coupling, with no atom moved.", "The crystal has an inversion, which with time reversal keeps every level twofold, so no band's spins are split.", "Coordinates of k are in the reciprocal axes of the conventional cell.", "The remaining notes are on the crystal's structure and ground state.", "Nearly all the compounds of Ra from which the hull is built are copies of like elements' compounds, so a missing competing phase is likelier than usual.", "r²SCAN+rVV10 puts Cu's and Ag's filled d levels too high, so such a compound's gap is typically 0.6 to 1.1 eV too narrow, and can close."], "values": {"r²SCAN_gap_without_the_coupling_eV": 1.28, "r²SCAN_gap_with_the_coupling_eV": 1.23, "valence_top_at": "Γ", "conduction_bottom_at": "zone-boundary point k = (0, 1, 0)", "valence_split_off_energy_eV": 0.23, "valence_spin_splitting_meV": 0, "valence_spin_splitting_coefficient_α_eV_Å": 0, "conduction_spin_splitting_meV": 0, "conduction_spin_splitting_coefficient_α_eV_Å": 0}, "structure": {"cell": {"a": 4.181, "b": 14.224, "c": 10.633}, "sites": [["Ra", "4c", 0, 0.2555, 0.25], ["Y", "4a", 0, 0, 0], ["Cu", "4c", 0, 0.5346, 0.25], ["Se", "4c", 0, 0.9369, 0.25], ["Se", "8f", 0, 0.3679, 0.5594]], "relaxed_in": "r²SCAN+rVV10", "starting_structure": "a guess, made by putting other elements into another crystal's structure, with its cell estimated from like compounds, by learned potentials and a fit to DFT's volumes"}, "ground_state": {"method": "r²SCAN+rVV10", "program": "dft", "energy_above_hull_meV_per_atom": 0, "magnetic_order": "none"}, "notes_on_the_results": {"notes": ["Without the coupling, the valence edge at Γ has three levels within 179 meV. With it, the second pair of levels there lies 106 meV lower than the first, and the third 315 meV lower. That fits one threefold level which the crystal field has split, with a split-off energy of 230 meV, though the levels' orbitals weren't examined.", "Without the coupling, the conduction edge isn't a threefold level that lies clear of the other bands, so it gets no split-off energy."]}, "run_times": {"this_property": ["r²SCAN single point, 2 runs (12 atoms): 27 s (48 k-points) and 57 s (144 k-points) on 4 vCPUs (Intel Xeon).", "r²SCAN single point with band energies, 2 runs (12 atoms, 48 k-points): 40 s (bands at 8 k-points) and 67 s (bands at 52 k-points) on 4 vCPUs (Intel Xeon).", "r²SCAN+SOC single point with band energies (12 atoms, 48 k-points, with a search for the band edges over many further k-points): 6.7 min on 16 vCPUs (Intel Xeon).", "Together these used 2.0 vCPU-hours."]}}